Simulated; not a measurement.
{"formula": "C2H7CeO8S", "space_group": "P-1", "property": "magnetic ground state among collinear orders", "method": {"name": "r²SCAN+rVV10", "program": "dft", "known_error": "On compounds of Ce, Yb and the actinides in our tests, it told rightly whether a magnet has a net moment or is an antiferromagnet in 29 of 41, and gave moments to 30 of 43 that have no magnetic order."}, "notes": ["The moments are spins alone, and a site's is that within a sphere whose radius is about 0.4 of its atom's shortest bond.", "r²SCAN leaves the 4f electron of trivalent Ce at the Fermi level, which can make an insulator a metal. A partly filled 4f shell has several states in r²SCAN, and a calculation can end in one that is up to 0.1 eV per atom above the lowest.", "The moment on Ce is the spin alone, without the orbital moment, which opposes the spin and is usually larger."], "caution": "Some of these results are doubtful; see the notes after them.", "structure": {"cell": {"a": 6.809, "b": 6.959, "c": 8.677, "alpha": 111.6, "beta": 89.48, "gamma": 107.33}, "sites": [["Ce", "2i", 0.1216, 0.3542, 0.1343], ["H", "2i", 0.0724, 0.9805, 0.7046], ["H", "2i", 0.1117, 0.1992, 0.43], ["H", "2i", 0.1803, 0.6927, 0.5103], ["H", "2i", 0.4042, 0.6893, 0.4542], ["H", "2i", 0.437, 0.958, 0.3378], ["H", "2i", 0.4211, 0.0571, 0.8339], ["H", "2i", 0.5001, 0.1769, 0.2633], ["C", "2i", 0.2643, 0.886, 0.1116], ["C", "2i", 0.4566, 0.0021, 0.2292], ["O", "2i", -0.0004, 0.1769, 0.3475], ["O", "2i", 0.1617, 0.5207, 0.7298], ["O", "2i", 0.1762, 0.6847, 0.0767], ["O", "2i", 0.1869, 0.9833, 0.0418], ["O", "2i", 0.2059, 0.2576, 0.8375], ["O", "2i", 0.2561, 0.635, 0.4175], ["O", "2i", 0.3168, 0.2504, 0.5709], ["O", "2i", 0.4966, 0.4553, 0.1739], ["S", "2i", 0.2972, 0.3945, 0.7407]], "relaxed_in": "r²SCAN+rVV10", "starting_structure": "a measured one from the Crystallography Open Database"}, "values": {"magnetic_order": "ferromagnetic", "kind_of_order_is_decided_in_this_method": false, "net_moment_μB_per_formula_unit": 1.0, "magnetisation_T": 0.064, "site_moments_μB": {"Ce": 0.95}, "list_of_orders": [{"order": "spins opposed in all of the Ce–Ce pairs at 4.22 Å, none at 4.38 Å and all at 6.28 Å", "energy_meV_per_magnetic_atom": -28}, {"order": "spins opposed in all of the Ce–Ce pairs at 4.22 Å, none at 4.38 Å and none at 6.28 Å", "energy_meV_per_magnetic_atom": -28}, {"order": "spins opposed in all of the Ce–Ce pairs at 4.22 Å, all at 4.38 Å and all at 6.28 Å", "energy_meV_per_magnetic_atom": -28}, {"order": "spins opposed in none of the Ce–Ce pairs at 4.22 Å, all at 4.38 Å and none at 6.28 Å", "energy_meV_per_magnetic_atom": -1.2}, {"order": "parallel spins", "energy_meV_per_magnetic_atom": 0}]}, "ground_state": {"method": "r²SCAN+rVV10", "program": "dft", "energy_above_hull_meV_per_atom": 34}, "notes_on_the_results": {"notes": ["By their coarse meshes of k-points, the list's energies can be several meV off.", "One compound that might be among its lowest competing phases, Ce₂(SO₄)₃·4H₂O (space group P2_1/c, with 116 atoms in its primitive cell), went uncalculated, so the energy above the hull may be too low.", "The magnetic order is undecided, since the lowest states are too close to rank with confidence. One of them has opposed spins and no net moment, and the values are for another.", "This is the lowest state found from 17 collinear starts. The list's distances and energies, per Ce, are from rougher runs with fewer k-points, on the structure relaxed from parallel spins. With the full k-points, and relaxed only where that promised a gain, the best other state lies 0.1 meV per Ce higher. The list leaves out further states, from −0.2 up.", "The rougher runs and the final ones disagree by far more than their k-points explain, so they probably reached different fillings of the orbitals. So the differences from parallel spins in the list aren't couplings of the spins, and the order is in doubt.", "Beside the open 4f shell of trivalent Ce, the gap in r²SCAN+rVV10 usually opens at the 4f levels, and one of this size was typically a third of HSE06's in our tests."]}}